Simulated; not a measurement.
{"formula": "CaZrS3", "space_group": "Pnma", "property": "point defect", "of": {"defect": "interstitial Zr"}, "method": {"name": "HSE06 supercell at one k-point, with the atoms held where r²SCAN left them after a search in PBEsol, and corrected for its size", "program": "VASP 6.6.1, with our DFT code for the band gap and the permittivities, our DFT code for the search for higher spins, and pydefect 0.10.1 for the correction"}, "notes": ["Charges from +4 to 0 were calculated, in a supercell of 60 atoms whose images lie 9.6 Å apart. There, at one mean-value k-point, away from Γ, VASP relaxed 13 defect structures with PBEsol, and then, with r²SCAN, the best at each charge that the defect held. A relaxation stops, often at its first step in the second functional, once it is predicted to gain under 4 meV more in the first or 8 meV in the second, and that gain is counted. One that runs out of steps may have up to 50 meV left. The size correction (after Kumagai and Oba) uses a static permittivity of 45 to 46 by axis.", "Where Zr has a partly filled d or f shell, its levels are less sure, since its structures and spins come from semilocal functionals, and a hybrid too can misplace such a shell.", "The remaining notes are on the crystal's structure and ground state.", "The gap in r²SCAN is typically 20 to 30% too narrow, by our tests."], "caution": "Some of these results are doubtful; see the notes after them.", "values": {"host_band_gap_eV": 2.03, "stable_charges": [4, 3, 2, 1, 0], "further_charges_may_be_stable": true, "transition_levels": [{"charges": "+4/+3", "above_valence_band_eV": 1.5, "below_conduction_band_eV": 0.53}, {"charges": "+3/+2", "above_valence_band_eV": 1.7, "below_conduction_band_eV": 0.33}, {"charges": "+2/+1", "above_valence_band_eV": 1.92, "below_conduction_band_eV": 0.11}, {"charges": "+1/0", "above_valence_band_eV": null, "below_conduction_band_eV": null}]}, "structure": {"cell": {"a": 7.056, "b": 9.623, "c": 6.556}, "sites": [["Ca", "4c", 0.0921, 0.25, 0.4671], ["Zr", "4a", 0, 0, 0], ["S", "4c", 0.4648, 0.25, 0.6253], ["S", "8d", 0.1904, 0.5635, 0.683]], "relaxed_in": "r²SCAN", "starting_structure": "a calculated one from the Materials Project"}, "ground_state": {"method": "r²SCAN", "program": "our DFT code", "energy_above_hull_meV_per_atom": 29, "magnetic_order": "none"}, "notes_on_the_results": {"notes": ["VASP then ran HSE06 on six of the defect's structures and on the perfect cell, with the atoms held. Those are the states that were stable in r²SCAN or might become so, with any other spin that lay lowest in PBEsol but that neither of the two could hold, and the hybrid hasn't tested any other charge. The valence-band top is the perfect cell's highest level, moved by r²SCAN's step from its k-point to the true top, and the gap of 2.0 eV is HSE06's by our DFT code.", "As the Fermi level rises through the gap, the defect's charge goes from +4 to +3, then +2, then +1, then 0. (+4/+3) lies 1.50 eV above the valence-band top and 0.53 eV below the conduction-band bottom. (+3/+2) lies 1.70 eV above the valence-band top and 0.33 eV below the conduction-band bottom. (+2/+1) lies 1.92 eV above the valence-band top and 0.11 eV below the conduction-band bottom. (+1/0) isn't settled: at a charge of 0, a further electron may well be held like the one before it, but this method can't show by how much. It isn't known whether the defect can turn negative.", "Counting from the valence-band top, the study from r²SCAN's energies, in the same gap, has (+4/+3) at 1.45 eV; (+3/+2) unsettled at 1.69 eV; (+2/+1) at 1.89 eV; (+1/0) not settled. That study's energy at a charge of +3 isn't plain r²SCAN's, whose self-interaction tends to spread a carrier. The trapped electron's energy is taken from its orbital, as calculated in the same structure without that carrier.", "At a charge of +4, it has 4 S at 2.35 to 2.54 Å, and one Ca atom has moved 0.8 Å away from it. At a charge of +3, with one unpaired electron and 79% of the atoms' spin on two Zr, it has 5 S at 2.39 to 2.89 Å, and one Ca atom has moved 0.7 Å away from it. At a charge of +2, with two unpaired electrons and 80% of the atoms' spin on three Zr, it has 5 S at 2.42 to 2.94 Å, and one Ca atom has moved 0.7 Å away from it. At a charge of +1, with one unpaired electron and 71% of the atoms' spin on two Zr, it has 5 S at 2.45 to 2.84 Å, and one Ca atom has moved 0.7 Å away from it.", "Where a closed shell's last filled and first empty orbitals lay close in energy and were at least partly localised, our DFT code relaxed it in r²SCAN both without spin and as a triplet. For the charge of 0, where they lay 0.24 eV apart, the triplet puts an electron into the conduction band, and so isn't counted as a state of the defect; its total energy is 0.05 eV higher than the closed shell's. With the true, wider gap the defect might hold such a triplet, so the spin at 0 is unsure in r²SCAN. Our DFT code then ran HSE06 on both spins, each held at its own structure in r²SCAN. In HSE06 the triplet at 0 puts a carrier into a band. At the closed shell's structure instead, the triplet puts a carrier into a band. No state with opposed spins and no net moment was sought.", "With self-interaction taken out, the study in r²SCAN traps an electron 0.58 eV from the conduction-band bottom, at a charge of +3. Methods can differ by half an eV or more on such a carrier, even on one structure.", "These further numbers aren't settled. By HSE06's own states, at +4, +3, +2, +1 and 0, (+1/0) lies 0.15 eV inside the conduction band.", "Each charge's spin was chosen at a k-point that splits degenerate levels, and in PBEsol unless another came close there or a triplet was run as above, so a higher one may be the true one. Only its likeliest places were calculated, so a lower one may have been missed. Only the nearest neighbours are listed, so longer bonds may be left out.", "In r²SCAN another spin lay about as low at a charge of +2. The hybrid may not have been run with that spin, so such a charge may be more stable than it seems here.", "The charges +3 and +2 are stable by 0.11 eV at most, which is within this method's error, so they may not all be stable."], "on_the_method": {"known_error": "This sort of defect wasn't checked systematically, but donors' levels deeper than 0.1 eV were 0.3 eV from measured ones on average, and anion vacancies' 0.5 eV."}}, "run_times": {"this_property": ["Our DFT code, r²SCAN single point (20 atoms, 24 k-points): 12 s on 4 vCPUs (AMD EPYC).", "Our DFT code, HSE06 single point with band energies (20 atoms, 24 k-points, bands at 5 k-points): 3.0 min on 16 vCPUs (AMD EPYC).", "Our DFT code, r²SCAN single point with band energies (20 atoms, 54 k-points, bands at 4 k-points): 20 s on 4 vCPUs (AMD EPYC).", "Our DFT code, r²SCAN DFPT Γ-point phonons, permittivity and Born charges with their ground state (20 atoms, 36 k-points, 210-point k-mesh for the density and further k-points of its own for the field's response): 2.6 min on 16 vCPUs (AMD EPYC).", "pydefect, finite-size charge corrections, 26 runs: 2 to 4 s each on 4 vCPUs, summing to 60 s.", "Our DFT code, r²SCAN relaxation of a supercell's atoms, to compare its spins, 2 runs (61 atoms, 1 k-point): 78 s (3 steps) and 3.9 min (spin-polarised, 4 steps) on 4 vCPUs (Intel Xeon).", "Our DFT code, HSE06 single point of a supercell, to compare its spins, 3 runs (61 atoms, 1 k-point): from 3.0 min to 5.8 min (spin-polarised) on 4 vCPUs (Intel Xeon), summing to 14 min.", "Its runs, timed or not, include those on the perfect crystal, and the semilocal search for the defect's structures."]}}